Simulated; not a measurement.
{"formula": "Y3BiAs", "space_group": "Pnma", "property": "plasma frequency and Fermi velocity", "method": {"name": "r²SCAN+rVV10", "program": "The DFT code and BoltzTraP2 26.3.1", "known_error": "In our tests on 28 metals, its plasma frequencies missed the measured ones by 13% in the median and were mostly too high, most of all in the magnets Fe and FeSn, at 1.7 and 2.6 times the measured."}, "notes": ["BoltzTraP2 interpolated the bands from 195 irreducible k-points. The sums over the Fermi surface are at 300 K, without spin–orbit coupling. The plasma frequency is Drude's, unscreened. All electrons are taken to have one mean free path λ, which isn't calculated. Correlations that make electrons heavier are left out."], "structure": {"cell": {"a": 8.457, "b": 4.259, "c": 15.286}, "sites": [["Y", "4c", 0.0204, 0.25, 0.1081], ["Y", "4c", 0.1587, 0.25, 0.5315], ["Y", "4c", 0.3158, 0.25, 0.7819], ["Bi", "4c", 0.4047, 0.25, 0.1856], ["As", "4c", 0.187, 0.25, 0.9468]], "relaxed_in": "r²SCAN+rVV10", "starting_structure": "a calculated one from the Alexandria database"}, "values": {"plasma_frequency_eV": 1.71, "rms_fermi_velocity_1e5_m_per_s": 2.1, "resistivity_times_mean_free_path_1e-16_ohm_m2": 38.6, "lowest_plasma_frequency_eV": 1.05, "highest_plasma_frequency_eV": 2.24, "resistivity_times_mean_free_path_along_best_axis_1e-16_ohm_m2": 24.9, "resistivity_times_mean_free_path_along_worst_axis_1e-16_ohm_m2": 82.4}, "ground_state": {"method": "r²SCAN+rVV10", "program": "dft", "energy_above_hull_meV_per_atom": 44, "magnetic_order": "none"}, "notes_on_the_results": {"notes": ["The plasma frequency is 2.24 eV along b, 1.61 along a and 1.05 along c, with a root mean square of 1.71. On their own k-mesh, these sums have 0.70 states per eV and atom at the Fermi level.", "The resistivity times λ is 24.9 × 10⁻¹⁶ Ω m² along b, 39.1 along a and 82.4 along c, with a harmonic mean of 38.6."]}, "run_times": {"this_property": ["r²SCAN+rVV10 single point with band energies, 5 runs (20 atoms, 84 k-points): from 25 s (bands at 38 k-points) to 98 s (bands at 320 k-points) on 16 vCPUs (Intel Xeon), summing to 4.4 min.", "BoltzTraP2, band interpolation and Boltzmann transport, 3 runs (20 atoms, 10 bands): from 3 s (84 irreducible k-points) to 5 s (195 irreducible k-points) on 4 vCPUs (AMD EPYC), summing to 12 s.", "Together these used 71 vCPU-minutes."]}}